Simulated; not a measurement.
{"formula": "Sr2Au6Ga3", "space_group": "R-3c", "property": "Mössbauer parameters", "of": {"nucleus": "197Au"}, "method": {"name": "r²SCAN", "program": "dft", "known_error": "Those of linear gold(I) were 11 to 38% too small, and those of square-planar gold(III) up to 1.9 mm/s off, most of all where the measured one is near zero."}, "notes": ["Spin–orbit coupling is left out, which can move the gradients at and beside Au. In our tests it moved some heavy elements' by next to nothing, and Bi's in Bi₂Se₃ by over half.", "The line was fitted to shifts from −1.47 to +2.45 mm/s, so one outside that range may be further off."], "structure": {"cell": {"a": 8.469, "c": 21.989}, "sites": [["Sr", "12c", 0, 0, 0.0893], ["Au", "36f", 0.0172, 0.3732, 0.3482], ["Ga", "18e", 0.1941, 0, 0.25]], "relaxed_in": "r²SCAN", "starting_structure": "a calculated one from the Materials Project"}, "values": {"sites": {"Au": {"isomer_shift_mm_per_s": null, "quadrupole_splitting_mm_per_s": 2.41, "Vzz_1e21_V_per_m2": 21.3, "asymmetry": 0.64, "Vzz_axis": "at 65° to its shortest bond (to Ga)"}}}, "ground_state": {"method": "r²SCAN", "program": "dft", "energy_above_hull_meV_per_atom": 0, "magnetic_order": "none"}, "notes_on_the_results": {"notes": ["The parameters are for atoms at rest. Velocities are for the γ ray of 77.3 keV. The splitting has the sign of eQVzz, for the ground level's tabulated quadrupole moment Q of +547 mb (Stone, IAEA, INDC(NDS)-0833, 2021).", "At Au the isomer shift comes out as +3.07 mm/s.", "By Löwdin's projections in the DFT code, Au's d orbitals hold 9.66 electrons, and dxy + dx²−y² − (dxz + dyz)/2 − dz² is −0.04, with z along the axis of Vzz. These counts move charge from anions to cations, so they compare only between sites with like neighbours, and to about 0.03 electron. A positive imbalance makes Vzz more positive, but uneven p orbitals, which aren't counted, often outweigh it.", "The isomer shift is against a source in Pt, from the density at the nucleus by a straight line that is fitted to the measured shifts of 12 sites. It misses those by nearly a fifth of their range, so the shift isn't given as a value."]}, "run_times": {"this_property": ["r²SCAN single point with electric field gradients (22 atoms, 432 k-points): 1.9 min on 4 vCPUs (Intel Xeon).", "r²SCAN single point with electric field gradients on a coarser k-mesh as a check (22 atoms, 6×6×6 k-mesh): 80 s on 4 vCPUs (Intel Xeon).", "r²SCAN single point (22 atoms, 6×6×6 k-mesh): 29 s on 16 vCPUs (AMD EPYC).", "Together these used 21 vCPU-minutes."]}}